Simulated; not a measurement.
{"formula": "Ti2CS", "space_group": "P6_3/mmc", "property": "relaxed structure and ground state", "method": {"name": "LAK", "program": "VASP 6.6.1", "in_general": "The crystal is relaxed with density functional theory in VASP, a plane-wave PAW code, using LAK, a meta-GGA functional, with spin. DFT starts from a learned potential's guess (PET-MAD or PET-OMat) where that lies near the starting structure, and from the starting structure too where the guess goes far. A few collinear magnetic orders are tried wherever a moment survives, and the relaxation keeps the starting symmetry unless such an order lowers it. All this is at 0 K, for perfectly ordered crystals, without zero-point energy, spin–orbit coupling, a Hubbard U or long-range dispersion forces. VASP gives the energies, forces and stresses, and our own optimiser moves the atoms and the cell, with the stress corrected for the finite cutoff."}, "values": {"volume_Å3_per_atom": 12.75, "density_g_per_cm3": 4.55, "formation_energy_eV_per_atom": -1.298, "band_gap_eV": 0.0, "magnetic_order": "none"}, "structure": {"cell": {"a": 3.23, "c": 11.289}, "sites": [["Ti", "4f", "1/3", "2/3", 0.5986], ["C", "2a", 0, 0, 0], ["S", "2c", "1/3", "2/3", 0.25]], "relaxed_in": "LAK", "starting_structure": "a measured one from the Crystallography Open Database", "before_relaxation": {"space_group": "P6_3/mmc", "cell": {"a": 3.21, "c": 11.2}, "sites": [["Ti", "4f", "1/3", "2/3", 0.599], ["C", "2a", 0, 0, 0], ["S", "2c", "1/3", "2/3", 0.25]]}}, "measured": ["Measured at an unlisted temperature: a = 3.210 Å and c = 11.200 Å (Wyckoff, Crystal Structures, volume 1, 1963; COD 9008971). The relaxed volume is 2.0% larger. In the measured cell, the relaxed fractional coordinates put every atom within 0.01 Å of its measured place."], "notes_on_the_results": {"notes": ["Relaxed Ti₂CS: space group P6_3/mmc, 8 atoms in the primitive cell, 12.75 Å³ per atom, 4.55 g/cm³", "Neighbours: Ti has 3 C at 2.17 Å, 3 S at 2.53 Å and 10 Ti (3 at 2.90, 6 at 3.23 and 1 at 3.42 Å) [TiC₃S₃ octahedron, angles 79 to 96°]. C has 6 Ti at 2.17 Å. S has 6 Ti at 2.53 Å.", "Formation energy: −1.298 eV per atom, from ω-Ti (space group P6/mmm, ferrimagnetic in LAK, unlike the real metal; LAK puts this form 16 meV per atom lower than hcp Ti), graphite (space group P6_3/mmc) and orthorhombic S₈ (space group Fddd).", "Magnetism: no moments. No lower state came from starting with parallel spins.", "Band gap (LAK): none, so it is a metal. Its electrons could fill whole bands, but these overlap the next by at least 0.92 eV. The density of states at the Fermi level, averaged over about 0.1 eV, is 0.25 per eV per atom."]}, "run_times": {"this_calculation": ["VASP, LAK single point, 4 runs (8 atoms): from 93 s (300 k-points, light settings) to 3.1 min (576 k-points) on 4 vCPUs (AMD EPYC), summing to 9.2 min.", "The learned potential PET-OMat, finite-difference Hessian to precondition DFT's relaxation (8 atoms): 9 s on 4 vCPUs (AMD EPYC).", "VASP, LAK relaxation (8 atoms, 300 k-points, 4 steps): 5.8 min on 4 vCPUs (AMD EPYC).", "VASP, LAK single point with band energies (8 atoms, 576 k-points, bands at 108 k-points): 5.7 min on 4 vCPUs (Intel Xeon).", "Together these used 83 vCPU-minutes."]}}